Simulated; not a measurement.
{"formula": "YUSi2O8", "space_group": "I-4m2", "property": "refractive index and optical absorption", "method": {"name": "r²SCAN+U by independent particles, moved to HSE06's gap, without excitons, local fields, phonons or spin–orbit coupling", "program": "dft", "known_error": "We have no test on magnets, and in our tests on 54 other crystals with direct gaps over 1.2 eV, it missed the refractive index measured below the gap by 3% on average."}, "notes": ["In a magnet one shift for all transitions is crude, and those within an ion's own shell, which colour many such crystals, are missing. With uranium, spin–orbit coupling could lower the edge by anything from almost nothing to about 1.2 eV, and no value from this spectrum is corrected for that. If p, d or f levels of uranium form a band edge, spin–orbit coupling mixes them, which can brighten a weak or forbidden transition, though not one that parity forbids, and can shrink the spread between polarisations. r²SCAN+U misplaces the f levels of uranium, so the transitions from or to them are unreliable.", "Spin–orbit coupling, which is left out, splits a partly filled f shell, and may change the gap and this spectrum markedly.", "The onsets share the error of HSE06's gap. We have no test on such magnets, and in our tests on four magnetic dioxides of actinides HSE06 missed the measured gap by 0.3 eV on average.", "The remaining notes are on the crystal's structure and ground state.", "The ground state's moments on uranium are the spins alone, without the orbital moments that spin–orbit coupling brings. The real moments on uranium, and their order, may be quite different, or they may vanish.", "In our tests on UO₂, CeO₂ and CeF₃, the gap in r²SCAN+U was about 1 to 3 eV too narrow (against the measured gaps in Chen and Kaltsoyannis, J. Phys. Chem. C 126, 11426, 2022; Lukens et al., Chemical Science, 2023; and Itoh et al., Journal of Luminescence, 2009).", "With spin–orbit coupling a gap in r²SCAN+U is usually too narrow, so it needn't be nearer the real one than the gap without.", "r²SCAN+U can choose the wrong magnetic order, or give one to a crystal that really has none."], "caution": "Some of these results are doubtful; see the notes after them.", "values": {"refractive_index_at_long_wavelengths": 1.92, "electronic_permittivity": 3.67, "refractive_index_at_589_nm": 1.96, "refractive_index_at_589_nm_by_polarisation": {"across c": 1.94, "along c": 2.0}, "birefringence_at_long_wavelengths": 0.062, "birefringence_at_589_nm": 0.063, "abbe_number": 26, "onset_of_direct_absorption_at_1_per_μm_eV": 3.86, "onset_above_band_gap_eV": 0.69, "onset_of_direct_absorption_at_10_per_μm_eV": 4.72, "direct_absorption_at_589_nm_per_μm": 0, "efficiency_of_an_ideal_solar_cell_0.5_μm_thick_by_direct_absorption_percent": 0.5}, "structure": {"cell": {"a": 6.882, "c": 6.164}, "sites": [["Y", "2a", 0, 0, 0], ["U", "2c", 0, 0.5, 0.25], ["Si", "2b", 0, 0, 0.5], ["Si", "2d", 0, 0.5, 0.75], ["O", "8i", 0.1839, 0, 0.668], ["O", "8i", 0.3224, 0, 0.0759]], "relaxed_in": "r²SCAN+U (U = 1 eV on uranium)", "starting_structure": "a calculated one from the Alexandria database"}, "ground_state": {"method": "r²SCAN+U", "program": "dft", "energy_above_hull_meV_per_atom": 10, "magnetic_order": "antiferromagnetic", "kind_of_order_is_decided_in_this_method": false}, "notes_on_the_results": {"notes": ["Every transition is moved up by 1.52 eV, which makes the least direct gap 3.20 eV, as in HSE06. The band gap in HSE06 is 3.17 eV, and without phonons nothing is absorbed between the two.", "The transition across r²SCAN+U's least direct gap is forbidden or nearly so: its Kane energy 2|p|²/m is under 0.01 eV. No transition at that point up to 3.0 eV higher has a mean Kane energy of 1 eV.", "Direct absorption that is under 1 per μm, but can still matter in a thick piece, begins at the least direct gap of 3.20 eV.", "Some polarisation reaches 1 per μm at 3.59 eV, but from 3.63 to 3.85 eV none does, and only at 4.30 eV do they all. By axis, it is first reached at 3.60 eV across c and 4.29 eV along c. In between, the strongest absorption falls back to 0.00 per μm, at 3.74 eV.", "Up to 10 eV, the mean ε₂, smoothed by 0.1 eV, has peaks of 3.6 at 5.6 eV and 1.0 at 8.0 eV.", "Sunlight (AM1.5G) offers 1.1 mA/cm² above the band gap of 3.17 eV, of which a film 500 nm thick on a mirror, with no reflection at its front, absorbs 0.2. With only the radiative loss of a perfect absorber with that gap, a film's efficiency would be 0.5%.", "The order of its spins splits polarisations that the given structure makes alike, so the spread of the onsets is unsure, and the birefringence may owe something to that order.", "A weaker band lies below the main absorption, and the onset at 1 per μm may be either's.", "The remaining notes are on the crystal's structure and ground state.", "The magnetic order is undecided, since the lowest states are too close to rank with confidence.", "The gap depends on the order: in r²SCAN+U and on the same k-points, another state, with a net moment of 1.0 μB per formula unit, has a gap that is 0.15 eV narrower."]}, "run_times": {"this_property": ["HSE06 single point with band energies, 2 runs (24 atoms, 30 k-points, bands at 4 k-points, spin-polarised): 7.5 to 9.4 min each on 16 vCPUs (Intel Xeon).", "PBEsol+U single point, 2 runs (24 atoms, 16 k-points, spin-polarised): 31 to 45 s each on 4 vCPUs (Intel Xeon).", "PBEsol+U search for the lowest filling of the orbitals (24 atoms, 16 k-points, spin-polarised, light settings): 91 s on 4 vCPUs (Intel Xeon).", "r²SCAN+U single point with independent-particle optics, 2 runs (24 atoms, 128 k-points, spin-polarised): 2.0 min (1 k-point for the optics, 68 empty bands) and 25 min (100 empty bands, k·p interpolation between the k-points) on 16 vCPUs (Intel Xeon).", "Together these used 12 vCPU-hours."]}}